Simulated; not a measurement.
{"formula": "Sc2Mn2Ge2C", "space_group": "C2/m", "property": "magnetic ground state among collinear orders", "method": {"name": "r²SCAN", "program": "dft", "known_error": "On metals of V to Ni other than oxides and halides in our tests, it told rightly whether a magnet has a net moment or is an antiferromagnet in 82 of 96, made strong magnets' net moments 14% too large on average, and gave moments to 13 of 22 that have no magnetic order. Its competing phases and elements may have used any of our builds. Put on one zero, their energies agreed within 0.13 meV per atom in nine of ten, but about one magnetic run in fifty ended in another state."}, "notes": ["The moments are spins alone, and a site's is that within a sphere whose radius is about 0.4 of its atom's shortest bond.", "Plain r²SCAN's moments in the antiferromagnetic metals that we tested were about right where the measured ones are large, but 1 to 2 μB too high where those are about 2 μB or less. Plain r²SCAN also gives moments, small or large, to many metals that have no magnetic order."], "caution": "Some of these results are doubtful; see the notes after them.", "structure": {"cell": {"a": 10.614, "b": 3.628, "c": 6.794, "beta": 125.15}, "sites": [["Sc", "4i", 0.439, 0, 0.7258], ["Mn", "4i", 0.1994, 0, 0.0785], ["Ge", "4i", 0.1431, 0, 0.6587], ["C", "2a", 0, 0, 0]], "relaxed_in": "r²SCAN", "starting_structure": "a calculated one from the Open Quantum Materials Database"}, "values": {"magnetic_order": "antiferromagnetic", "kind_of_order_is_decided_in_this_method": true, "net_moment_μB_per_formula_unit": 0.0, "site_moments_μB": {"Mn": [2.41, -2.41], "Ge": [0.04, -0.04]}, "list_of_orders": [{"order": "the ground state's order (spins opposed in all of the Mn–Mn pairs at 2.63 Å and all at 3.72 Å)", "energy_meV_per_magnetic_atom": -175}, {"order": "spins opposed in half of the Mn–Mn pairs at 2.63 Å and all at 3.72 Å", "energy_meV_per_magnetic_atom": -62}, {"order": "spins opposed in none of the Mn–Mn pairs at 2.63 Å and all at 3.72 Å", "energy_meV_per_magnetic_atom": -49}, {"order": "spins opposed in all of the Mn–Mn pairs at 2.63 Å and none at 3.72 Å", "energy_meV_per_magnetic_atom": -38}, {"order": "parallel spins (1.9 μB on Mn)", "energy_meV_per_magnetic_atom": 0}]}, "ground_state": {"method": "r²SCAN", "program": "dft", "energy_above_hull_meV_per_atom": 37}, "notes_on_the_results": {"notes": ["By their coarse meshes of k-points, the list's energies can be several meV off.", "The crystal lies 37 meV per atom above another structure of this formula, one from Alexandria in space group I4/mmm.", "Spins are opposed in all of the Mn–Mn pairs at 2.63 Å and in none at 3.63 Å. The spins form alternating (1 0 −1) layers, 1.7 Å apart.", "This is the lowest state found from 25 collinear starts. The list's distances and energies, per Mn, are from rougher runs with fewer k-points, on one structure close to the final one. With the two compared states relaxed and with the full k-points, this state lies 129 meV per Mn below parallel spins. The list leaves out further states, from +31 up."]}}